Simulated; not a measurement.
{"formula": "ZnBe3O4", "space_group": "I-42m", "property": "lattice thermal conductivity", "of": {"temperature_K": 600}, "method": {"name": "the phonons' Boltzmann equation with three-phonon, four-phonon and isotope scattering, and wave-like tunnelling between branches, on forces from r²SCAN", "program": "The DFT code, phono3py 4.13 and FourPhonon 1.3, with our own scripts for the force constants", "known_error": "In our test of r²SCAN near 300 K on 44 crystals that are bonded in three dimensions, it lay typically 13% above single crystals' measured values and 50% above polycrystals', and one in ten was off by a factor of 2."}, "notes": ["Zn and Be are ordered here on sites with like surroundings, over which a real sample may mix them at random. The conductivity is the ordered model's. Scattering by disorder is left out, so the disordered alloy's may be several times lower, above all where it mixes unlike masses.", "The conductivity is a mean over directions, for the perfect lattice as it is at 0 K, whether or not that survives to this temperature.", "The force constants were fitted to the forces in 140 randomly displaced supercells, with Born charges found by perturbation theory with r²SCAN.", "The strongest bonds set the cubic forces' share, which says little of a loosely held atom.", "The carriers' medians are weighted by the heat that each mode carries, and that of the free path needn't be the product of the other two. These medians follow whichever modes still carry the heat, so more scattering can raise them.", "Branches are counted from the lowest at each wavevector.", "The phonons' mesh has 1,210 wavevectors, and a listed mode's share of the heat is that of all its equivalent wavevectors together. The modes nearest Γ also stand for the longer waves that the mesh misses, so their shares, and those of the lowest frequencies, depend on the mesh.", "Tunnelling between branches is in the conductivity, and is left out of the shares of the heat and of the medians.", "An element's sites are numbered in the order in which the structure lists them.", "Wavevectors q are in the reciprocal axes of the conventional cell.", "The remaining notes are on the crystal's structure and ground state.", "The gap in r²SCAN is typically 20 to 30% too narrow, by our tests."], "structure": {"cell": {"a": 4.021, "c": 7.839}, "sites": [["Zn", "2a", 0, 0, 0], ["Be", "2b", 0, 0, 0.5], ["Be", "4d", 0, 0.5, 0.25], ["O", "8i", 0.2209, 0.2209, 0.3631]], "relaxed_in": "r²SCAN", "starting_structure": "a calculated one from the Materials Project"}, "values": {"conductivity_W_per_m_K": 16, "conductivity_by_axis_W_per_m_K": {"a": 16, "b": 16, "c": 17}, "isotopically_pure_conductivity_W_per_m_K": 17, "conductivity_in_100_nm_grains_W_per_m_K": 11, "frequency_below_which_heat_is_carried_in_100_nm_grains_cm-1": {"50%": 172, "90%": 504}, "percent_of_heat_by_the_lowest_three_branches_in_100_nm_grains": 52, "lattice_thermal_diffusivity_mm2_per_s": 3.6, "isochoric_heat_capacity_MJ_per_m3_K": 4.51, "heat_carriers": {"median_free_path_nm": 28, "median_speed_km_per_s": 4.5, "median_lifetime_ps": 6.3, "percent_of_heat_capacity_that_carries_half_the_heat": 1.0}, "frequency_below_which_heat_is_carried_cm-1": {"50%": 119, "90%": 475}, "percent_of_heat_by_frequency_cm-1": {"0 to 100": 41, "100 to 200": 25, "200 to 300": 2, "300 to 400": 13, "400 to 500": 11, "500 to 600": 4, "over 600": 3}, "percent_of_heat_by_branch": {"1": 27, "2": 19, "3": 20, "4": 2, "5": 3, "6": 8, "7 to 24": 21}, "modes_that_carry_the_most_heat": [{"branch": 3, "at": "q = (1/11, 0, 0)", "equivalent_wavevectors": 4, "frequency_cm-1": 65, "speed_km_per_s": 8.5, "lifetime_ps": 32, "percent_of_heat": 5.6}, {"branch": 3, "at": "q = (1/11, 0, 1/5)", "equivalent_wavevectors": 8, "frequency_cm-1": 104, "speed_km_per_s": 8.2, "lifetime_ps": 12, "percent_of_heat": 3.6}, {"branch": 1, "at": "q = (1/11, 0, 1/5)", "equivalent_wavevectors": 8, "frequency_cm-1": 46, "speed_km_per_s": 4.0, "lifetime_ps": 47, "percent_of_heat": 3.4}, {"branch": 2, "at": "q = (1/11, 1/11, 1/5)", "equivalent_wavevectors": 8, "frequency_cm-1": 66, "speed_km_per_s": 4.7, "lifetime_ps": 30, "percent_of_heat": 2.6}, {"branch": 3, "at": "q = (0, 0, 1/5)", "equivalent_wavevectors": 2, "frequency_cm-1": 69, "speed_km_per_s": 7.8, "lifetime_ps": 27, "percent_of_heat": 2.3}, {"branch": 1, "at": "q = (1/11, 0, 0)", "equivalent_wavevectors": 4, "frequency_cm-1": 42, "speed_km_per_s": 5.6, "lifetime_ps": 30, "percent_of_heat": 2.2}, {"branch": 3, "at": "q = (1/11, 1/11, 0)", "equivalent_wavevectors": 4, "frequency_cm-1": 98, "speed_km_per_s": 8.4, "lifetime_ps": 14, "percent_of_heat": 2.1}, {"branch": 2, "at": "q = (1/11, 0, 0)", "equivalent_wavevectors": 4, "frequency_cm-1": 46, "speed_km_per_s": 5.9, "lifetime_ps": 22, "percent_of_heat": 1.9}], "heat_capacity_weighted_anharmonic_linewidth_percent_of_frequency": 1.5, "cubic_forces_at_classical_thermal_displacements_percent_of_harmonic": 19, "four_phonon_percent_of_heat_carrying_phonons_scattering": 8, "tunnelling_percent_of_conductivity": 4}, "ground_state": {"method": "r²SCAN", "program": "dft", "energy_above_hull_meV_per_atom": 83, "magnetic_order": "none"}, "notes_on_the_results": {"notes": ["The conductivity would be 10% higher without four-phonon scattering, and 1% lower in the relaxation-time approximation.", "Our own correction for the longest sound waves, which phono3py's mesh samples poorly, gives 12% of the conductivity.", "The grains' walls are taken to scatter every phonon. The conductivity in grains includes 0.69 W/(m K) of tunnelling, which was calculated again with the walls' scattering added to the modes' widths.", "Tunnelling isn't calculated again for the mean values without four-phonon scattering and with one isotope of each element, but is held at 0.69 W/(m K).", "By the fitted force constants, the lowest optical mode at Γ is 254 cm⁻¹, moving the atoms mostly perpendicular to c, with 48% of its kinetic energy on Zn, 39% on O and 12% on Be (11% on Be2); and the lowest mode of the waves that double the cell, at q = (1/2, 0, 1/2), is 149 cm⁻¹, moving the atoms mostly along c, with 84% of its kinetic energy on Zn and 12% on O. A mode can be low because its atoms are heavy, so these shares needn't show which atom is held most loosely.", "A separate calculation of its harmonic spectrum, by frozen waves, found no imaginary mode at its own wavevectors."]}, "run_times": {"this_property": ["Drawing of randomly displaced supercells: 2 s on 4 vCPUs (AMD EPYC).", "r²SCAN single point, 144 runs: from 6 s (24 atoms, 12 k-points) to 19 s (40 atoms, 12 k-points) on 4 vCPUs, summing to 25 min.", "r²SCAN DFPT permittivity and Born charges with their ground state (8 atoms, 128 k-points, further k-points of its own for the field's response): 10 s on 4 vCPUs (AMD EPYC).", "phono3py and FourPhonon, phonon Boltzmann transport with three-phonon scattering and randomly sampled four-phonon processes, after a fit of force constants to given forces (8 atoms, 1,210 three-phonon q-points): 3.7 min on 16 vCPUs (AMD EPYC).", "Together these used 2.7 vCPU-hours."]}}